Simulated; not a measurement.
{"formula": "K2CeSi6O15", "space_group": "C2/c", "property": "band gap under pressure", "method": {"name": "r²SCAN, from cells of slightly less and more volume with the shape and atoms relaxed, at 0 K", "program": "dft", "known_error": "In our tests of r²SCAN on nine mostly stiff crystals without moments, the gap's dE/d ln V was on average 1.0 eV from the measured one and its dE/dP 7 meV per GPa, though a soft crystal's error per GPa can be many times that."}, "notes": ["The remaining notes are on the crystal's structure and ground state.", "The gap in r²SCAN is typically 20 to 30% too narrow, by our tests."], "values": {"gap_slope_with_pressure_meV_per_GPa": 59.6, "gap_slope_with_log_volume_eV": -2.69, "least_direct_gap_slope_with_log_volume_eV": -2.69, "hydrostatic_bulk_modulus_GPa": 45.0}, "structure": {"cell": {"a": 17.609, "b": 8.726, "c": 11.868, "beta": 132.15}, "sites": [["K", "8f", 0.0771, 0.1749, -0.0013], ["Ce", "4e", 0, 0.166, 0.25], ["Si", "8f", 0.0958, 0.4673, 0.7732], ["Si", "8f", 0.1651, 0.2618, 0.6444], ["Si", "8f", 0.225, 0.0307, 0.8777], ["O", "4e", 0, 0.6067, 0.25], ["O", "8f", 0.0809, 0.3527, 0.2426], ["O", "8f", 0.0916, 0.149, 0.5027], ["O", "8f", 0.0952, 0.3727, 0.6548], ["O", "8f", 0.1064, 0.021, 0.7929], ["O", "8f", 0.202, 0.4245, 0.9436], ["O", "8f", 0.2364, 0.3695, 0.6372], ["O", "8f", 0.2443, 0.1648, 0.8027]], "relaxed_in": "r²SCAN", "starting_structure": "a measured one from the Crystallography Open Database"}, "ground_state": {"method": "r²SCAN", "program": "dft", "energy_above_hull_meV_per_atom": 0, "band_gap_eV": 2.63, "magnetic_order": "none"}, "notes_on_the_results": {"notes": ["With 2% less and more volume (steps of 0.02 in ln V), and the shape and atoms relaxed, the pressure changes by +0.94 and −0.86 GPa, which is a bulk modulus of 45.0 GPa. Each 1% of volume changes a by 0.42%, b by 0.36% and c by 0.35%, and the angles too.", "The r²SCAN gap changes by +53 meV when squeezed and by −54 meV when stretched, so dE/d ln V is −2.69 eV and dE/dP is 59.6 meV per GPa.", "The gap stays direct, so the least direct gap has nearly the same slope."]}, "run_times": {"this_property": ["r²SCAN relaxation in a fixed cell, 9 runs (48 atoms, 72 k-points): from 21 s (2 steps) to 2.3 min (6 steps) on 16 vCPUs, summing to 7.3 min.", "r²SCAN single point with band energies, 3 runs (48 atoms, 18 k-points, bands at 28 k-points): 20 to 32 s each on 16 vCPUs (Intel Xeon), summing to 72 s.", "Together these used 2.3 vCPU-hours."]}}